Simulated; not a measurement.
{"formula": "InP", "crystal": "InP", "space_group": "F-43m", "property": "how much a point defect lowers the lattice thermal conductivity", "of": {"defect": "Ge on P's site", "site": "4c (0.25, 0.25, 0.25)", "charge": -1, "unpaired_electrons": 0, "guest's_distance_from_that_site_in_r²SCAN_Å": 0.0, "masses_amu": {"Ge": 72.6, "P": 31.0}, "1e20_per_cm3_as_percent_of_the_atoms": 0.26}, "series": ["Defects on P's site in InP, at a charge of −1, as scatterers of heat", "Ge on P's site in InP, at each charge, as a scatterer of heat", "Ge on P's site in different crystals, at a charge of −1, as a scatterer of heat"], "method": {"programs": "VASP 6.6.1 for the forces, phono3py 4.13 for three-phonon scattering and the Boltzmann equation, FourPhonon 1.3 for four-phonon scattering, and our own scripts for the sum over the three lowest branches, isotope scattering (by Tamura's formula), relaxations, force constants and T-matrix", "steps": ["The defect's spin and starting structure were taken from a separate search of ours in VASP, among several structures. By that search's energies in r²SCAN+rVV10, set against HSE06's band edges, this is its stable charge for Fermi levels from 0.24 to 1.42 eV above the valence-band top, in a gap of 1.42 eV.", "It was relaxed in r²SCAN in supercells of 64 and 216 sites, and from r²SCAN's structure in HSE06 and in PBEsol in 64, each at that method's own lattice constants, in a uniform background charge. Since one k-point can distort a defect in the small supercell, r²SCAN relaxed it there with 4 symmetric ones, and the force that one alone then leaves was taken out of the other two methods' relaxations. Its distances and stretching constants are given for the large supercell in r²SCAN, and for the small one in the other two.", "In each of those, force constants were calculated for the guest and its first neighbours, and for any far-moved or spin-bearing atoms and their neighbours, by moves of ±0.02 Å, with symmetry used for equivalent atoms. In r²SCAN's small supercell that was done for the nearest 17 atoms, out to about the second neighbours, and every method takes the outer ones' part from there. HSE06 and PBEsol take the change from the small supercell to the large one from r²SCAN. Further out, to about 12 Å, the change in the force constants comes from the defect's strain and the pure crystal's third-order constants.", "Each phonon's rate of scattering is the T-matrix's, which holds to all orders for one defect in an endless crystal (after Mingo and others, 2010). It's averaged over the defect's orientations, multiplied by the concentration, and added to the phonon's other rates. A rate that is given for a frequency is a weighted mean over the phonons within about 12% of it, each scaled to it as the fourth power (or within about 20% and as the square, for the pure crystal's). So near a sharp resonance it can be far from the rate at that very frequency. Mass and bonds interfere, so their separate parts don't add up to the whole. A resonance here is a frequency at which one scattering channel's phase shift rises through an odd multiple of π/2, where that channel scatters as strongly as it can. It may be sharp or very broad, and is counted only if the shift goes on by at least 0.1π before it falls back. The shifts are found with the crystal's spectrum smoothed over about 0.2% of its highest frequency, so a resonance that needs a sharper feature of that spectrum, such as a flat band's edge, isn't counted. In 200 tests on coarser grids of frequencies and wavevectors, 96% gave the same result within 3%. In the others the lowest resonance moved by up to 60%, or was found on only one grid.", "The pure crystal was relaxed in each method, at 0 K and with no thermal expansion. HSE06's was relaxed in r²SCAN with the hybrid's change in the forces and stress added, as found in a supercell of 64 atoms.", "Its harmonic force constants come from moving each atom by ±0.02 Å, in r²SCAN in a supercell of 216 atoms. HSE06's and PBEsol's are those, plus the method's own difference from r²SCAN in 64 atoms. Each supercell has one k-point, away from Γ, and a cutoff of 420 eV. The host's In has its d shell in the PAW core. The dipoles' long-range part has VASP's Born charges in PBEsol, and the electronic permittivity in r²SCAN from our DFT code. It's multiplied by 1.01 in HSE06 and 0.87 in PBEsol, as fitted to their distant force constants.", "Its third- and fourth-order constants were fitted to the forces in small, randomly shaken supercells, in r²SCAN and in PBEsol. HSE06 has no fit of its own. It takes r²SCAN's, with the third order multiplied by 1.04, the ratio of the two methods' cubic forces in one shaken supercell.", "The conductivity is the lattice's alone, with three-phonon, four-phonon and natural isotope scattering, and is a mean over directions unless one is named. Relaxation times were summed over a mesh of 29,791 wavevectors, except in the three lowest branches, which our own script summed over 6,000 distinct ones that crowd towards Γ. There the three- and four-phonon rates are interpolated, with the three-phonon ones near Γ calculated on meshes two and four times as fine. For longer waves than were calculated, both are taken to fall as the square of the frequency. What the full solution of the Boltzmann equation adds to the relaxation times' result was taken from a mesh of 9,261 wavevectors, and the tunnelling between branches was added."], "known_error": "This method missed our pass mark against measurements at 300 K. For 11 impurities that give few free carriers, r²SCAN's added thermal resistivity is typically off by a factor of 1.6, either way, where the mark was 1.5. The worst three are off by 2.5 to 3, and the conductivity itself typically by 22%. Of 21 pairs of their samples that differ clearly, 15 are in the right order. A twelfth impurity gave no result. It's much worse for dopants that give free carriers. For five in Si, 3C-SiC and GaN, the measured added resistivity is typically four times r²SCAN's, and can be far more, probably because the carriers' own scattering is left out. So these values aren't those of a crystal with that many free carriers. The change in the force constants is cut off beyond the nearest atoms, in every method alike. Against r²SCAN's own forces for a frozen sound wave, on ten dopants, that put the bonds' part of the scattering off by about 10% in the middle of the acoustic band, and by a typical factor of 1.5 (2.7 at worst) at the lowest frequencies tested, either way. Against published calculations of 12 defects, r²SCAN's added resistivity is within 40% for nine. For three shallow dopants it's about two to four times smaller than theirs, which we haven't explained."}, "results": {"r²SCAN": {"mean_conductivity_at_300_K_without_free_carriers_W_per_m_K": {"pure": 63.4, "1e17 per cm³": 63.3, "1e18 per cm³": 62.5, "1e19 per cm³": 56.0, "1e20 per cm³": 36.5, "1e21 per cm³": 19.1}, "defects_per_cm3_that_lower_it_by": {"a tenth": 8.2e+18, "half": 1.7e+20}, "with_1e20_defects_per_cm3": {"fall_at_300_K_percent": 42, "added_thermal_resistivity_at_300_K_m_K_per_kW": 12, "conductivity_at_300_K_with_part_of_the_scattering_W_per_m_K": {"the change of mass alone": 49.3, "the change of the bonds alone": 46.9}, "other_conductivities_W_per_m_K": {"at 200 K": {"pure": 114, "with_defects": 53.7}, "at 400 K": {"pure": 41.8, "with_defects": 27.6}, "at 600 K": {"pure": 23.1, "with_defects": 17.9}, "with boundaries that limit free paths to 20 nm, at 300 K": {"pure": 5.05, "with_defects": 4.26}, "with boundaries that limit free paths to 100 nm, at 300 K": {"pure": 14.2, "with_defects": 10.3}, "with boundaries that limit free paths to 1000 nm, at 300 K": {"pure": 36.9, "with_defects": 22.6}}, "below_which_half_of_the_heat_is_carried_by_relaxation_times_at_300_K": {"frequency_THz": {"pure": 1.5}, "free_path_nm": {"pure": 620}}, "mean_scattering_rates_of_phonons_at_300_K_per_ns": {"0.5 THz": {"by_the_defects": 0.014, "by_their_mass_alone": 0.0069, "by_their_bonds_alone": 0.0063, "in_the_pure_crystal": 1.2}, "1 THz": {"by_the_defects": 0.41, "by_their_mass_alone": 0.16, "by_their_bonds_alone": 0.16, "in_the_pure_crystal": 5.0}, "1.5 THz": {"by_the_defects": 14, "by_their_mass_alone": 1.8, "by_their_bonds_alone": 3.5, "in_the_pure_crystal": 5.9}, "2 THz": {"by_the_defects": 43, "by_their_mass_alone": 5.5, "by_their_bonds_alone": 30, "in_the_pure_crystal": 20}}}, "lowest_resonance": "none up to 3.2 THz, below which over 90% of the pure crystal's heat is carried", "the_guest's_neighbours": [{"to": "4 In", "distance_Å": 2.57, "stretching_constant_eV_per_Å2": 7.2}], "P's_neighbours_in_the_pure_crystal": [{"to": "4 In", "distance_Å": 2.58, "stretching_constant_eV_per_Å2": 5.6}], "principal_stiffnesses_against_moving_that_atom_alone_eV_per_Å2": {"Ge": [11.2, 11.2, 11.2], "P in the pure crystal": [10.5, 10.5, 10.5]}}, "HSE06": {"mean_conductivity_at_300_K_without_free_carriers_W_per_m_K": {"pure": 70.2, "1e17 per cm³": 70.1, "1e18 per cm³": 69.2, "1e19 per cm³": 62.6, "1e20 per cm³": 41.1, "1e21 per cm³": 21.0}, "defects_per_cm3_that_lower_it_by": {"a tenth": 9.1e+18, "half": 1.8e+20}, "with_1e20_defects_per_cm3": {"fall_at_300_K_percent": 41, "added_thermal_resistivity_at_300_K_m_K_per_kW": 10, "conductivity_at_300_K_with_part_of_the_scattering_W_per_m_K": {"the change of mass alone": 54.6, "the change of the bonds alone": 52.7}, "other_conductivities_W_per_m_K": {"at 200 K": {"pure": 124, "with_defects": 60.0}, "at 400 K": {"pure": 46.4, "with_defects": 31.0}, "at 600 K": {"pure": 26.5, "with_defects": 20.4}, "with boundaries that limit free paths to 20 nm, at 300 K": {"pure": 5.17, "with_defects": 4.39}, "with boundaries that limit free paths to 100 nm, at 300 K": {"pure": 14.8, "with_defects": 10.9}, "with boundaries that limit free paths to 1000 nm, at 300 K": {"pure": 39.8, "with_defects": 24.9}}, "below_which_half_of_the_heat_is_carried_by_relaxation_times_at_300_K": {"frequency_THz": {"pure": 1.6}, "free_path_nm": {"pure": 690}}, "mean_scattering_rates_of_phonons_at_300_K_per_ns": {"0.5 THz": {"by_the_defects": 0.012, "by_their_mass_alone": 0.0061, "by_their_bonds_alone": 0.0053, "in_the_pure_crystal": 1.1}, "1 THz": {"by_the_defects": 0.32, "by_their_mass_alone": 0.13, "by_their_bonds_alone": 0.12, "in_the_pure_crystal": 4.9}, "1.5 THz": {"by_the_defects": 6.9, "by_their_mass_alone": 1.3, "by_their_bonds_alone": 2.0, "in_the_pure_crystal": 4.6}, "2 THz": {"by_the_defects": 42, "by_their_mass_alone": 5.5, "by_their_bonds_alone": 25, "in_the_pure_crystal": 17}}}, "lowest_resonance": "none up to 3.5 THz, below which over 90% of the pure crystal's heat is carried", "the_guest's_neighbours": [{"to": "4 In", "distance_Å": 2.56, "stretching_constant_eV_per_Å2": 7.5}], "P's_neighbours_in_the_pure_crystal": [{"to": "4 In", "distance_Å": 2.56, "stretching_constant_eV_per_Å2": 5.8}], "principal_stiffnesses_against_moving_that_atom_alone_eV_per_Å2": {"Ge": [11.6, 11.6, 11.6], "P in the pure crystal": [10.9, 10.9, 10.9]}}, "PBEsol": {"mean_conductivity_at_300_K_without_free_carriers_W_per_m_K": {"pure": 52.4, "1e17 per cm³": 52.4, "1e18 per cm³": 51.6, "1e19 per cm³": 46.1, "1e20 per cm³": 30.4, "1e21 per cm³": 16.4}, "defects_per_cm3_that_lower_it_by": {"a tenth": 7.8e+18, "half": 1.8e+20}, "with_1e20_defects_per_cm3": {"fall_at_300_K_percent": 42, "added_thermal_resistivity_at_300_K_m_K_per_kW": 14, "conductivity_at_300_K_with_part_of_the_scattering_W_per_m_K": {"the change of mass alone": 41.4, "the change of the bonds alone": 37.8}, "other_conductivities_W_per_m_K": {"at 200 K": {"pure": 97.6, "with_defects": 45.5}, "at 400 K": {"pure": 34.2, "with_defects": 22.8}, "at 600 K": {"pure": 18.5, "with_defects": 14.5}, "with boundaries that limit free paths to 20 nm, at 300 K": {"pure": 4.65, "with_defects": 3.88}, "with boundaries that limit free paths to 100 nm, at 300 K": {"pure": 12.4, "with_defects": 8.84}, "with boundaries that limit free paths to 1000 nm, at 300 K": {"pure": 30.6, "with_defects": 18.6}}, "below_which_half_of_the_heat_is_carried_by_relaxation_times_at_300_K": {"frequency_THz": {"pure": 1.4}, "free_path_nm": {"pure": 630}}, "mean_scattering_rates_of_phonons_at_300_K_per_ns": {"0.5 THz": {"by_the_defects": 0.02, "by_their_mass_alone": 0.0081, "by_their_bonds_alone": 0.011, "in_the_pure_crystal": 1.5}, "1 THz": {"by_the_defects": 0.69, "by_their_mass_alone": 0.2, "by_their_bonds_alone": 0.3, "in_the_pure_crystal": 4.5}, "1.5 THz": {"by_the_defects": 36, "by_their_mass_alone": 2.9, "by_their_bonds_alone": 12, "in_the_pure_crystal": 9.6}, "2 THz": {"by_the_defects": 37, "by_their_mass_alone": 4.4, "by_their_bonds_alone": 32, "in_the_pure_crystal": 27}}}, "lowest_resonance": "none up to 2.9 THz, below which over 90% of the pure crystal's heat is carried", "the_guest's_neighbours": [{"to": "4 In", "distance_Å": 2.56, "stretching_constant_eV_per_Å2": 7.1}], "P's_neighbours_in_the_pure_crystal": [{"to": "4 In", "distance_Å": 2.57, "stretching_constant_eV_per_Å2": 5.6}], "principal_stiffnesses_against_moving_that_atom_alone_eV_per_Å2": {"Ge": [10.7, 10.7, 10.7], "P in the pure crystal": [10.2, 10.2, 10.2]}}}, "agreement": "At 300 K, 1e20 of these defects per cm³ lower the mean conductivity by 42% in r²SCAN, 41% in HSE06 and 42% in PBEsol. So the methods roughly agree on the added resistivity, whose largest value is 1.37 times the smallest. Beside that of the P that it replaces, the guest's mean stiffness is 6% higher in r²SCAN, 6% higher in HSE06 and 5% higher in PBEsol. In every method the changes of mass and of the bonds scatter about equally. None of them has a resonance in the range that was searched.", "structure": {"host": {"cell_in_Å": {"r²SCAN": {"a": 5.947}, "HSE06": {"a": 5.922}, "PBEsol": {"a": 5.932}}, "sites_in_r²SCAN": [["In", "4a", 0.0, 0.0, 0.0], ["P", "4c", 0.25, 0.25, 0.25]], "starting_structure": "a measured one from the Crystallography Open Database"}, "the_guest's_place_in_r²SCAN_as_fractions_of_the_cell": [0.25, 0.25, 0.25], "nearby_atoms_in_r²SCAN_in_Å_from_the_guest_with_x_along_a_and_y_in_the_plane_of_a_and_b": [["Ge", 0.0, 0.0, 0.0], ["In", -1.48, -1.48, -1.48], ["In", 1.48, 1.48, -1.48], ["In", 1.48, -1.48, 1.48], ["In", -1.48, 1.48, 1.48], ["P", 2.99, 2.99, -0.01], ["P", -2.99, -2.99, -0.02], ["P", -2.99, -0.01, -2.99], ["P", 0.01, 2.99, -2.99], ["P", 2.99, -0.01, 2.99], ["P", 0.02, -2.99, 2.99], ["P", 2.99, -2.99, 0.01], ["P", -0.01, -2.99, -2.99], ["P", 2.99, 0.01, -2.99], ["P", -2.99, 2.99, 0.01], ["P", -2.99, 0.02, 2.99], ["P", -0.01, 2.99, 2.99]]}, "notes": {"on all the methods": ["These values are for this defect alone, spread at random, with no clusters or precipitates. The higher concentrations may be far more than the crystal can dissolve.", "A charged defect comes with free carriers or with other defects that balance its charge, and their own scattering is left out, as is any heat that carriers conduct. For a shallow dopant, the free carriers can scatter more than the dopant does.", "The charge's pull on the ions is included only within the supercell. In 16 tests in r²SCAN, carrying it on to 11 Å by Coulomb's law typically raised the added resistivity by about 10% (from −4 to +21%), so it's probably a little low here, unless other charges screen that pull. The rates at the lowest frequencies typically rose by half, and at most nearly threefold, while some others fell. In 56 more tests it moved the lowest resonance by over 10% in about a tenth, and at most by a factor of two.", "Spin–orbit coupling is left out.", "In r²SCAN, the added resistivity at 1e20 per cm³ changes by 1.4% without the finest mesh of wavevectors, by relaxation times, and by 9.3% if the second neighbours' own force constants come from the strain alone.", "The pure crystal's own force constants and scattering rates were calculated once beforehand, in 161 core-hours, which the runs below leave out.", "VASP prints its BRMIX warning once in a charged cell's first, rough run, since that starts from neutral atoms' density. That one is harmless."]}, "run_times": ["r²SCAN relaxation in VASP, 2 runs (64 to 216 atoms): 357 to 1,562 s each on 32 vCPUs (AMD EPYC).", "r²SCAN relaxation in VASP (64 atoms): 100 s on 16 vCPUs (Intel Xeon).", "r²SCAN force constants in VASP (64 atoms): 715 s on 16 vCPUs (AMD EPYC).", "the change in the force constants, and the supercell's stability, 4 runs: 1 to 3 s each on 4 vCPUs (AMD EPYC).", "r²SCAN force constants in VASP, 2 runs (216 atoms): 1,350 to 1,777 s each on 32 vCPUs (AMD EPYC).", "the T-matrix, and the Boltzmann equation in phono3py, 3 runs: 366 to 427 s each on 16 vCPUs (AMD EPYC).", "the scattering's phase shifts, for any resonances, 3 runs: 66 to 80 s each on 16 vCPUs (AMD EPYC, Intel Xeon).", "HSE06 relaxation in VASP (64 atoms): 596 s on 16 vCPUs (AMD EPYC).", "HSE06 force constants in VASP (64 atoms): 1,209 s on 16 vCPUs (AMD EPYC).", "PBEsol relaxation in VASP (64 atoms): 86 s on 16 vCPUs (AMD EPYC).", "PBEsol force constants in VASP (64 atoms): 144 s on 16 vCPUs (Intel Xeon)."]}